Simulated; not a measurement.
{"formula": "Ti3SIBr6", "space_group": "P3m1", "property": "effective masses", "method": {"name": "r²SCAN+U+rVV10 without spin–orbit coupling or phonons, as the bare bands' conductivity masses, averaged over each edge's carriers at 300 K", "program": "The DFT code and BoltzTraP2 26.3.1"}, "notes": ["A carrier's mass is the harmonic mean over directions.", "The distance to the next band is the least at one k-point, among the states within 0.1 eV of the edge.", "The masses are averaged over magnetic domains.", "A density-of-states mass is that of one band with both spins which would hold as many carriers.", "The moments are held in their order, which a real crystal may have lost at 300 K. Another order, even of nearly the same energy, can halve or double a heavy mass.", "These masses can depend strongly on the U, and with the same U two codes differed by a quarter in one of our tests. Real carriers in such a crystal may hop as small polarons, which are left out.", "The remaining notes are on the crystal's structure and ground state.", "In our tests on five chlorides and bromides, the gap in r²SCAN with a U was up to 1.5 eV too narrow.", "r²SCAN+U+rVV10 can choose the wrong magnetic order, or give one to a crystal that really has none.", "A U can give moments to a compound with one d electron that really has none, as it does the metal SrVO₃, and VO₂, whose ions really pair."], "caution": "Some of these results are doubtful; see the notes after them.", "values": {"electron_mass_mₑ": 2.8, "electron_masses_by_direction_mₑ": {"in the ab plane": 2.0, "along c": 17}, "electron_density_of_states_mass_mₑ": 2.1, "effective_density_of_conduction_states_at_300_K_per_cm3": 7.7e+19, "conduction_bottom_at": "A", "distance_to_the_next_conduction_band_of_its_spin_eV": 0.23, "distance_to_the_conduction_bottom_of_the_other_spin_eV": 0.7, "hole_mass_mₑ": 4.5, "hole_masses_by_direction_mₑ": {"in the ab plane": 4.7, "along c": 4.3}, "hole_density_of_states_mass_mₑ": 5.0, "effective_density_of_valence_states_at_300_K_per_cm3": 2.8e+20, "valence_top_at": "M", "distance_to_the_next_valence_band_of_its_spin_eV": 0.05, "distance_to_the_valence_top_of_the_other_spin_eV": 1.02}, "structure": {"cell": {"a": 7.509, "c": 6.3}, "sites": [["Ti", "3d", 0.1571, 0.8429, 0], ["S", "1a", 0, 0, 0.2061], ["I", "1b", "1/3", "2/3", 0.7192], ["Br", "3d", 0.4966, 0.5034, 0.2202], ["Br", "3d", 0.8386, 0.1614, 0.7525]], "relaxed_in": "r²SCAN+U+rVV10 (U = 1.4 eV on Ti)", "starting_structure": "a calculated one, made by putting other elements into a structure from the Materials Project or the Crystallography Open Database and relaxing it with the learned potential PET-OMat"}, "ground_state": {"method": "r²SCAN+U+rVV10", "program": "dft", "energy_above_hull_meV_per_atom": 24, "magnetic_order": "ferromagnetic", "kind_of_order_is_decided_in_this_method": false}, "notes_on_the_results": {"notes": ["HSE06 puts the valence top at K, so the holes' masses may differ from these.", "The remaining notes are on the crystal's structure and ground state.", "The magnetic order is undecided, since an order that lay near or below parallel spins in rougher runs has no final run on this structure.", "Relaxing the crystal in its magnetic order failed or led to another order, so its structure is not its own minimum.", "A distortion to a lower symmetry shifts atoms by up to 0.01 Å, which is averaged out in the structure that is given."], "on_the_method": {"known_error": "We have no test on magnets or on bands as narrow as its holes', whose masses depend strongly on the functional and the U, and whose real carriers often hop as small polarons."}}, "run_times": {"this_property": ["r²SCAN+U+rVV10 single point with band energies, 5 runs (11 atoms, 150 k-points, spin-polarised): from 22 s (bands at 76 k-points) to 2.5 min (bands at 110 k-points) on 16 vCPUs, summing to 5.6 min.", "BoltzTraP2, band interpolation and Boltzmann transport (11 atoms, 6 bands, 444 irreducible k-points): 10 s on 4 vCPUs (AMD EPYC).", "Together these used 90 vCPU-minutes."]}}